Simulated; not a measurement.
{"formula": "Hf2Pd2Cu2InAl", "space_group": "P-4m2", "property": "relaxed structure and formation energy", "method": {"name": "r²SCAN", "program": "dft", "known_error": "On alloys and other crystals with few anions or none in our tests, it missed measured formation enthalpies by 0.05 eV per atom and volumes by 1.5% on average. Its competing phases and elements may have used any of our builds. Put on one zero, their energies agreed within 0.13 meV per atom in nine of ten, but about one magnetic run in fifty ended in another state."}, "notes": ["A learned potential took the relaxation's first steps, and DFT finished it. No distortion of lower symmetry was looked for, except any that an order of spins or orbitals brings, so the crystal may be unstable against one.", "The values with spin–orbit coupling rest on a further run, with no atom moved. All the others leave it out.", "The hull is built from a list of measured and predicted phases of these elements, in the same method. Most of those were relaxed by a learned potential and then loosely by DFT, which in a few left the potential's cell as it was.", "In our tests the cohesive energies of 22 transition metals missed by 0.4 eV per atom on average, and a compound carries its elements' errors in proportion.", "The states at the Fermi level are averaged over about 0.1 eV.", "A label such as Hf1 counts that element's sites, in the structure's order.", "Our list of phases has no other structure of this formula, so none was compared."], "structure": {"cell": {"a": 4.483, "c": 6.437}, "sites": [["Hf", "1a", 0, 0, 0], ["Hf", "1c", 0.5, 0.5, 0.5], ["Pd", "2g", 0, 0.5, 0.2663], ["Cu", "2g", 0, 0.5, 0.7357], ["In", "1b", 0.5, 0.5, 0], ["Al", "1d", 0, 0, 0.5]], "relaxed_in": "r²SCAN", "before_relaxation": {"source": "a calculated one from the Open Quantum Materials Database", "space_group": "P-4m2", "cell": {"a": 4.523, "c": 6.422}, "sites": [["Hf", "1a", 0, 0, 0], ["Hf", "1c", 0.5, 0.5, 0.5], ["Pd", "2g", 0, 0.5, 0.2681], ["Cu", "2g", 0, 0.5, 0.7382], ["In", "1b", 0.5, 0.5, 0], ["Al", "1d", 0, 0, 0.5]]}}, "values": {"formation_energy_eV_per_atom": -0.544, "energy_above_hull_meV_per_atom": 15, "cohesive_energy_eV_per_atom": 4.88, "band_gap_eV": 0.0, "states_at_fermi_level_per_eV_per_atom": 0.36, "unenhanced_sommerfeld_coefficient_mJ_per_K2_per_mol_of_atoms": 0.85, "density_g_per_cm3": 10.76, "volume_Å3_per_atom": 16.17, "magnetic_order": "none", "formation_energy_with_spin_orbit_eV_per_atom": -0.543, "band_gap_with_spin_orbit_eV": 0.0, "states_at_fermi_level_with_spin_orbit_per_eV_per_atom": 0.37, "dimensions_of_bonding": 3, "is_polar": false, "nearest_neighbours_Å": {"Hf–Pd": 2.7, "Pd–Al": 2.7, "Hf–Cu": 2.71, "Cu–In": 2.81}, "neighbours": {"Hf1": "4 Cu at 2.81 Å, 4 Pd at 2.82 Å, 4 In at 3.17 Å and 2 Al at 3.22 Å", "Hf2": "4 Pd at 2.70 Å, 4 Cu at 2.71 Å, 4 Al at 3.17 Å and 2 In at 3.22 Å", "Pd": "4 Hf (2 at 2.70 and 2 at 2.82 Å), 2 Al at 2.70 Å, 2 In at 2.82 Å and 5 Cu (1 at 3.02 and 4 at 3.17 Å)", "Cu": "4 Hf (2 at 2.71 and 2 at 2.81 Å), 2 Al at 2.71 Å, 2 In at 2.81 Å and 5 Pd (1 at 3.02 and 4 at 3.17 Å)", "In": "4 Cu at 2.81 Å, 4 Pd at 2.82 Å and 6 Hf (4 at 3.17 and 2 at 3.22 Å)", "Al": "4 Pd at 2.70 Å, 4 Cu at 2.71 Å and 6 Hf (4 at 3.17 and 2 at 3.22 Å)"}, "lowest_mixture_of_other_formulas": [{"formula": "Hf6Cu16Al7", "space_group": "Fm-3m", "share_of_atoms": 0.426, "formation_energy_eV_per_atom": -0.364, "structure_is_by_analogy": true}, {"formula": "Pd2HfIn", "space_group": "Fm-3m", "share_of_atoms": 0.412, "formation_energy_eV_per_atom": -0.733, "structure_is_from": "the Materials Project"}, {"formula": "Hf2Pd2In", "space_group": "P4_2/mnm", "share_of_atoms": 0.073, "formation_energy_eV_per_atom": -0.685, "structure_is_from": "the Materials Project"}, {"formula": "Hf3PdCu2Al3", "space_group": "P-62m", "share_of_atoms": 0.066, "formation_energy_eV_per_atom": -0.579, "structure_is_from": "our own calculations"}, {"formula": "HfPdIn", "space_group": "P-62c", "share_of_atoms": 0.022, "formation_energy_eV_per_atom": -0.609, "structure_is_by_analogy": true}], "energy_above_that_mixture_meV_per_atom": 15}, "notes_on_the_results": {"notes": ["The formation energy is relative to hcp Hf, fcc Pd (ferromagnetic in r²SCAN, unlike the real metal; the moments lower that metal by about 10 meV per Pd atom), fcc Cu, tetragonal In and fcc Al.", "No lower state came from starting with parallel or opposed spins."]}, "run_times": {"relaxation_and_ground_state": ["The learned potential PET-MAD, first guess at the structure, which DFT may not use (8 atoms): 10 s on 4 vCPUs (Intel Xeon).", "r²SCAN single point, 9 runs: from 12 s (8 atoms, 256 k-points, light settings) to 43 s (16 atoms, 128 k-points, spin-polarised, light settings) on 4 vCPUs (AMD EPYC), summing to 3.7 min.", "r²SCAN single point (16 atoms, 128 k-points, spin-polarised, light settings): 23 s on 16 vCPUs (AMD EPYC).", "r²SCAN relaxation (8 atoms, 256 k-points, 4 steps): 25 s on 4 vCPUs (AMD EPYC).", "r²SCAN relaxation (8 atoms, 640 k-points, 4 steps): 11 s on 16 vCPUs (AMD EPYC).", "r²SCAN single point with band energies (8 atoms, 360 k-points, bands at 179 k-points): 44 s on 4 vCPUs (AMD EPYC).", "r²SCAN single point with density of states (8 atoms, 245 k-points, 1,960-point k-mesh for the density of states): 33 s on 4 vCPUs (AMD EPYC).", "r²SCAN+SOC single point with density of states (8 atoms, 245 k-points, 1,960-point k-mesh for the density of states): 37 s on 16 vCPUs (AMD EPYC).", "Together these used 41 vCPU-minutes."]}}